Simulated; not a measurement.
{"film": "amorphous In–Ga–Zn oxide (In:Ga:Zn = 4:2:3)", "defect": "two H in an oxygen vacancy", "method": "Plane-wave PAW DFT in VASP 6.6.1, with the potentials In_d, Ga_d_GW, Zn, O and H, at 450 eV, in a periodic amorphous cell of about 72 metal atoms, made self-consistent at the one k-point (¼, ¼, ¼). Each run begins with a rough one in PBEsol, which in a charged cell gives a BRMIX warning, as it starts from neutral atoms. Every run is a single point at a structure that r²SCAN relaxed in our DFT code, in a cell that a learned potential had quenched. A defect's structure is a minimum from a search about one site. It needn't be the lowest there, nor its charge the stable one. The cell has one defect for about 100 O, and a uniform background cancels any charge. Its O are matched to the perfect film's by the least movement, which also names any vacant site, and a distance from the defect is from the nearest of that site and its H. r²SCAN and LAK are meta-GGAs, and HSE06 is a screened hybrid. A shift is a core electron's binding energy, as XPS sees it, less its element's mean in the perfect cell. An initial-state shift has no hole, and is that of the depth of r²SCAN's 1s level, for the metals too. A shift with the hole comes from the cost in total energy of taking an electron from one atom's O 1s, In 3d, Ga 2p or Zn 2p shell and out of the cell, while the valence electrons relax, without spin, and the atoms and the other core electrons are held. That cost less the 1s level's depth is set against its mean over eight O, or two atoms of that metal, drawn at random from the perfect cell, and the difference is added to the initial-state shift. A defect's cell is aligned with the perfect one on the levels of the half of the atoms that lie furthest from the defect. The atoms described are any hydroxyl's O, the nearest metal to any H on metal and, where electrons are trapped, the nearby metal or pair of metals whose spheres gain most s electrons in r²SCAN. Beside an H, those must also match the metals that hold the electrons in our DFT code. If that leaves no O or no metal, the most changed one is added, which is that within 4 Å whose 1s level the defect moves most, up or down. In, Ga and Zn count as bonded to O within 2.65, 2.35 and 2.5 Å, and to H within 2.45, 2.2 and 2.25, and H to O within 1.3.", "film's_making": "The film is modelled by 6 cubic, periodic and stoichiometric cells of 168 atoms, with no surface and no hydrogen of their own. A learned potential cooled each from a melt, at 10 K/ps from 1,900 to 700 K, at no pressure. 2 more of this film's cells were dropped for beginning to crystallise. r²SCAN relaxed the cells to zero pressure, though a cube keeps a shear stress of about 1 GPa, and aged them: it put a vacancy (neutral, and +2) or a proton at each O, or a hydride beside each metal atom, relaxed, undid that and relaxed again, and kept any form that was over 0.04 eV lower with no O–O or metal–metal bond. A wider search can still find lower ones. A sputtered or ALD film isn't made so, and its structure may differ.", "known_errors": "An initial-state shift can have the wrong sign beside a defect: in our first 450 or so defects, r²SCAN's hole added 0.4 to 1.0 eV at a hydroxyl, and took 0.3 to 1.0 eV from a metal with trapped electrons, 0.2 ± 0.1 from a hydride's metal and 0.1 ± 0.2 from an O beside a vacancy. Beside a charged defect that was alone, with no free carriers, the shifts would be roughly 0.2 eV higher for each positive charge and lower for each negative one, which can be 100% of them, and that isn't added. The few drawn atoms leave the zero of the shifts with a hole unsure by about 0.04 eV, or 8% of a shift of 0.5 eV. In five defects' cells, a cutoff of 600 eV or four k-points moved r²SCAN's shifts by at most 0.01 eV, or 2% of their mean size. Between gases, such shifts were within about 5% of those of PySCF with all electrons, though each metal had only two or three gases. No larger cell was tried, and no second code has repeated a film.", "lab_check": "Against hydroxyls' measured O 1s shifts in eight crystalline hydroxides and oxyhydroxides, r²SCAN's were 14% (0.16 eV) off on average, mostly too small, which passes our bar of 25%. LAK's and HSE06's were 12% off. In amorphous InGaZnO₄, ZnGa₂O₄ and ZnAl₂O₄, seven separations of O 1s from a metal's line, less the same in that metal's own oxide, were 92% (0.23 eV) off in r²SCAN, which misses that bar, though the sources themselves scatter by 0.1 to 0.3 eV. The shifts of metal–metal bonds in GaSe and InSe had the right sign and were 33% too small, but are too few for a test. No shift at a vacancy or a hydride was checked.", "series": "XPS shifts: pairs of H in oxygen vacancies in amorphous In–Ga–Zn oxide (In:Ga:Zn = 4:2:3)", "cell": {"name": "cell 3, site 76", "atoms_with_no_defect": "In32 Ga16 Zn24 O96", "side_Å": 13.0, "film's_density_g/cm³": 6.04}, "charge": "0", "hydrogen_is": "two H on metals", "metals_about_the_vacant_site_in_the_perfect_film": "In4", "atoms_within_4_Å_of_the_defect_or_described_below,_by_their_numbers_in_this_cell,_xyz_in_Å": "the vacant site: -0.10 -0.14 -0.12; H 167: 0.00 0.00 0.00; H 168: 0.79 -1.39 -2.04; In 0: 1.48 0.19 -2.18; In 27: 0.48 1.18 1.34; In 16: -1.79 0.91 -0.97; In 26: -1.28 -2.18 -2.50; O 140: 0.08 -3.70 -2.43; In 29: -1.43 -1.77 1.34; O 127: -2.52 -0.05 0.88; O 87: 0.02 1.63 -2.05; O 93: -1.16 2.48 0.40; O 74: -0.06 -0.59 2.72; O 77: 2.31 0.10 1.76; In 10: 0.86 -4.03 -0.42; O 92: 3.22 -2.82 -3.35; O 156: -2.09 -0.33 -2.59; O 99: 0.20 -2.98 1.20; Zn 57: 1.77 -4.07 -3.51; O 80: -2.02 -2.70 -0.52; O 106: -0.94 -2.23 -4.64; O 88: 3.11 -2.37 0.03; O 142: 2.82 0.56 -3.69; O 150: 3.10 0.94 -1.05; O 119: 1.40 3.03 0.70; Zn 50: 3.43 -0.48 0.22; Ga 47: 3.84 -3.14 -1.55; Ga 46: 1.69 -1.19 2.96; O 155: 0.86 -0.44 -5.60; O 147: 2.51 -4.65 -1.56; Ga 34: -0.08 3.80 -0.35; O 149: 0.31 2.51 3.02", "about_this_form": ["The perfect film here is a lower form of the cell, to which the search for this defect led, though the drawn atoms are the first form's."], "atoms": [{"line": "O 1s of atom 92", "is": "the most changed O within 4 Å", "neighbours_(and_how_many_O_each_metal_has)": "Ga at 1.93 Å (5 O), Zn at 1.93 Å (4 O), In at 2.13 Å (5 O)", "from_the_defect_Å": 3.11, "in_the_perfect_film": "Ga at 1.88 Å (5 O), Zn at 1.93 Å (4 O), In at 2.08 Å (4 O)", "moved_from_there_Å": 0.77, "initial-state_shift_in_r²SCAN_eV": -0.52, "of_which_the_change_from_the_perfect_film_eV": -0.38, "shift_with_the_hole_eV": {"r²SCAN": -0.69, "LAK": -0.69, "HSE06": -0.73}}, {"line": "In 3d of atom 27", "is": "the nearest metal to an H on metal", "neighbours": "O at 2.15, 2.16, 2.17, 2.30 and 2.31 Å; H at 1.85 Å; nearest metal Ga at 3.12 Å", "from_the_defect_Å": 1.85, "in_the_perfect_film": "O at 2.09, 2.14, 2.16, 2.18, 2.35 and 2.38 Å; nearest metal Ga at 3.15 Å", "moved_from_there_Å": 0.13, "initial-state_shift_in_r²SCAN_eV": 0.23, "of_which_the_change_from_the_perfect_film_eV": 0.23, "shift_with_the_hole_eV": {"r²SCAN": 0.06, "LAK": 0.08, "HSE06": 0.06}}, {"line": "In 3d of atom 0", "is": "the nearest metal to an H on metal", "neighbours": "O at 2.06, 2.06 and 2.11 Å; H at 1.73 Å; nearest metal Zn at 3.17 Å", "from_the_defect_Å": 1.73, "in_the_perfect_film": "O at 2.06, 2.13, 2.14, 2.15 and 2.24 Å; nearest metal Zn at 3.12 Å", "moved_from_there_Å": 0.44, "initial-state_shift_in_r²SCAN_eV": 0.18, "of_which_the_change_from_the_perfect_film_eV": 0.43, "shift_with_the_hole_eV": {"r²SCAN": 0.01, "LAK": -0.01, "HSE06": 0.03}}], "other_atoms_within_4_Å": {"columns": "the atom (and its neighbours), its distance from the defect in Å, its initial-state shift in r²SCAN, and the change in that from the perfect film, in eV", "rows": ["In 16 (5 O and 1 H, was 6 O) 2.16 -0.31 0.43", "In 26 (5 O and 1 H, was 5 O) 2.26 -0.21 -0.12", "O 140 (In2Zn2, was In3) 2.44 -0.16 0.01", "In 29 (5 O, was 6 O) 2.56 -0.23 0.24", "O 127 (In3) 2.61 -0.35 0.32", "O 87 (In2Zn) 2.62 -0.30 0.33", "O 93 (In3Ga) 2.77 -0.31 0.09", "O 74 (In2GaZn) 2.79 0.12 0.26", "O 77 (InGaZn2) 2.90 -0.04 0.12", "In 10 (5 O, was 6 O) 3.10 -0.10 -0.17", "O 156 (In2Zn) 3.11 -0.29 0.22", "O 99 (In2Zn) 3.15 -0.46 0.04", "Zn 57 (4 O) 3.21 -0.12 -0.53", "O 80 (In2Ga) 3.23 -0.08 -0.13", "O 106 (InGa2) 3.23 -0.30 -0.26", "O 88 (InGaZn, was In2GaZn) 3.26 -0.04 -0.19", "O 142 (In2Ga) 3.27 -0.20 0.16", "O 150 (In3Zn) 3.41 -0.07 0.20", "O 119 (In2Ga2) 3.41 -0.19 -0.04", "Zn 50 (4 O, was 5 O) 3.47 -0.21 0.17", "Ga 47 (5 O) 3.56 -0.27 -0.23", "Ga 46 (4 O) 3.61 0.04 -0.01", "O 155 (Ga2Zn) 3.68 0.38 0.12", "O 147 (In2GaZn) 3.72 -0.57 -0.28", "Ga 34 (5 O) 3.81 -0.14 0.01", "O 149 (In3Ga) 3.94 0.44 0.22"]}, "initial-state_shifts_in_r²SCAN_of_the_cell's_95_O": {"mean_change_from_the_perfect_film_of_the_18_within_4_Å_eV": 0.05, "greatest_eV": {"here": 1.0, "at_the_same_sites_in_the_perfect_film": 0.9}, "number_over_+0.8_eV": {"here": 1, "at_the_same_sites_in_the_perfect_film": 2}}, "mean_seconds_for_one_hole_on_16_vCPUs,_with_the_last_two_starting_from_r²SCAN's_orbitals": {"the start in PBEsol": 241, "r²SCAN": 360, "LAK": 536, "HSE06": 3395}, "run_times": ["r²SCAN ground state, with core levels and field gradients, in VASP, 2 runs (168 to 169 atoms): 676 to 763 s each on 16 vCPUs (AMD EPYC).", "single points with a core hole in r²SCAN, then LAK, then HSE06, in VASP, 3 runs (169 atoms): 4,384 to 4,808 s each on 16 vCPUs (AMD EPYC, Intel Xeon).", "LAK ground state, with core levels and field gradients, in VASP (169 atoms): 959 s on 16 vCPUs (Intel Xeon).", "HSE06 ground state, with core levels and field gradients, in VASP (169 atoms): 2,770 s on 16 vCPUs (Intel Xeon)."]}